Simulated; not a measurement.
{"formula": "CaPaTaS6", "space_group": "P-31c", "property": "refractive index and optical absorption", "method": {"name": "r²SCAN+rVV10 by independent particles, moved to HSE06's gap, without excitons, local fields, phonons or spin–orbit coupling", "program": "dft", "known_error": "In our tests on 54 crystals with direct gaps over 1.2 eV, it missed the refractive index measured below the gap by 3% on average, while Abbe numbers were about a quarter too high, and absorption near the edge was often only half the measured."}, "notes": ["If p, d or f levels of Pa form a band edge, spin–orbit coupling mixes them, which can brighten a weak or forbidden transition, though not one that parity forbids. r²SCAN+rVV10 misplaces the f levels of Pa, so the transitions from or to them are unreliable.", "The onsets share the error of HSE06's gap. In our three tests on gaps that end in an empty f level, HSE06 without spin–orbit coupling lay 0 to 1.1 eV above the measured optical gap.", "Coordinates of k are in the reciprocal axes of the conventional cell.", "The remaining notes are on the crystal's structure and ground state.", "Few compounds of Pa have been made, so a missing competing phase is likelier than usual.", "The gap in r²SCAN+rVV10 is typically 20 to 30% too narrow, by our tests."], "structure": {"cell": {"a": 6.556, "c": 11.89}, "sites": [["Ca", "2b", 0, 0, 0], ["Pa", "2c", "1/3", "2/3", 0.25], ["Ta", "2d", "2/3", "1/3", 0.25], ["S", "12i", 0.0213, 0.3744, 0.6299]], "relaxed_in": "r²SCAN+rVV10", "starting_structure": "a calculated one from the Alexandria database"}, "values": {"refractive_index_at_long_wavelengths": 2.75, "electronic_permittivity": 7.55, "refractive_index_at_589_nm": 3.26, "refractive_index_at_589_nm_by_polarisation": {"across c": 3.34, "along c": 3.1}, "birefringence_at_long_wavelengths": 0.193, "birefringence_at_589_nm": 0.241, "abbe_number": null, "onset_of_direct_absorption_at_1_per_μm_eV": 2.38, "onset_above_band_gap_eV": 0.06, "onset_of_direct_absorption_at_10_per_μm_eV": 2.43, "direct_absorption_at_589_nm_per_μm": 0, "efficiency_of_an_ideal_solar_cell_0.5_μm_thick_by_direct_absorption_percent": 14.4}, "ground_state": {"method": "r²SCAN+rVV10", "program": "dft", "energy_above_hull_meV_per_atom": 43, "magnetic_order": "none"}, "notes_on_the_results": {"notes": ["Every transition is moved up by 0.62 eV, which makes the least direct gap 2.38 eV, as in HSE06. The band gap in HSE06 is 2.31 eV, and without phonons nothing is absorbed between the two.", "The transition across r²SCAN+rVV10's least direct gap, at a point near k = (0.45, 0.09, 0.47), is weak: its Kane energy 2|p|²/m is 0.14 eV, as a mean over polarisations (0.09 across c and 0.24 along c). That is summed over the 2 transitions within about 0.03 eV of the lowest. The first transition at that point whose mean Kane energy is 1 eV or more lies 0.89 eV higher. But absorption is strong just above that gap, so the transition across the least direct gap doesn't describe the edge.", "Up to 9 eV, the mean ε₂, smoothed by 0.1 eV, has peaks of 11 at 3.3 eV, 5.7 at 5.5 eV and 6.5 at 8.2 eV.", "The mean index rises by 0.7290 from 656 to 486 nm, for an Abbe number of 3.1, which doesn't count, since the crystal absorbs at or near those wavelengths.", "Sunlight (AM1.5G) offers 8.8 mA/cm² above the band gap of 2.31 eV, of which a film 500 nm thick on a mirror, with no reflection at its front, absorbs 7.8 by direct transitions. With only the radiative loss of a perfect absorber with that gap, a film's efficiency would be 14.4%.", "Spin–orbit coupling, which is left out, narrows the band gap by 0.06 eV, but hardly changes the least direct one."]}, "run_times": {"this_property": ["HSE06 single point with band energies (18 atoms, 32 k-points, bands at 5 k-points): 3.3 min on 16 vCPUs (Intel Xeon).", "r²SCAN+rVV10 single point with independent-particle optics (18 atoms, 48 k-points, 197 bands, k·p interpolation between the k-points): 62 s on 4 vCPUs (Intel Xeon).", "r²SCAN+rVV10 single point with independent-particle optics (18 atoms, 48 k-points, 1 k-point for the optics, 76 empty bands): 58 s on 4 vCPUs (Intel Xeon).", "Together these used 60 vCPU-minutes."]}}